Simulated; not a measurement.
{"formula": "K3(O2)2Cl", "space_group": "Immm", "property": "relaxed structure and formation energy", "method": {"name": "r²SCAN", "program": "dft", "known_error": "On oxides and halides in our tests, it missed measured formation enthalpies by 0.07 eV per atom and volumes by 1% on average. Its competing phases and elements may have used any of our builds. Put on one zero, their energies agreed within 0.13 meV per atom in nine of ten, but about one magnetic run in fifty ended in another state."}, "notes": ["DFT took every step of the relaxation. No distortion of lower symmetry was looked for, except any that an order of spins or orbitals brings, so the crystal may be unstable against one.", "The hull is built from a list of measured and predicted phases of these elements, in the same method. Most of those were relaxed by a learned potential and then loosely by DFT, which in a few left the potential's cell as it was.", "A label such as K1 counts that element's sites, in the structure's order.", "The formation energy is relative to bcc K, Cl₂ molecules and O₂ molecules.", "Where the moments lie on non-metals, the gap in r²SCAN can be far narrower than a hybrid functional's.", "r²SCAN can choose the wrong magnetic order, or give one to a crystal that really has none."], "caution": "Some of these results are doubtful; see the notes after them.", "structure": {"cell": {"a": 4.021, "b": 4.256, "c": 19.724}, "sites": [["K", "2a", 0, 0, 0], ["K", "4i", 0, 0, 0.3356], ["Cl", "2c", 0.5, 0.5, 0], ["O", "4i", 0, 0, 0.1344], ["O", "4i", 0, 0, 0.202]], "relaxed_in": "r²SCAN", "before_relaxation": {"source": "a calculated one from the Alexandria database", "space_group": "C2/m", "cell": {"a": 20.308, "b": 4.218, "c": 4.176, "beta": 100.88}, "sites": [["K", "2a", 0, 0, 0], ["K", "4i", 0.3355, 0, 0.3402], ["Cl", "2d", 0, 0.5, 0.5], ["O", "4i", 0.1367, 0, 0.1284], ["O", "4i", 0.2046, 0, 0.2018]]}}, "values": {"formation_energy_eV_per_atom": -1.229, "energy_above_hull_meV_per_atom": 39, "cohesive_energy_eV_per_atom": 3.13, "band_gap_eV": 0.43, "gap_is_direct": false, "least_direct_gap_eV": 0.5, "density_g_per_cm3": 2.13, "volume_Å3_per_atom": 21.1, "magnetic_order": "ferromagnetic", "kind_of_order_is_decided_in_this_method": false, "net_moment_μB_per_formula_unit": 2.0, "dimensions_of_bonding": 3, "is_polar": false, "nearest_neighbours_Å": {"O–O": 1.33, "K–O": 2.63, "K–Cl": 2.93}, "neighbours": {"K1": "2 O at 2.65 Å (180° apart) and 4 Cl at 2.93 Å [KO₂Cl₄ octahedron, angles 87 to 93°]", "K2": "9 O (1 at 2.63, 4 at 2.99 and 4 at 3.02 Å) and 1 Cl at 3.24 Å", "Cl": "6 K (4 at 2.93 and 2 at 3.24 Å)", "O1": "1 O at 1.33 Å and 5 K (1 at 2.65 and 4 at 2.99 Å)", "O2": "1 O at 1.33 Å and 5 K (1 at 2.63 and 4 at 3.02 Å)"}, "lowest_mixture_of_other_formulas": [{"formula": "KO2", "space_group": "Immm", "share_of_atoms": 0.75, "formation_energy_eV_per_atom": -0.945, "structure_is_by_analogy": true}, {"formula": "KCl", "space_group": "Fm-3m", "share_of_atoms": 0.25, "formation_energy_eV_per_atom": -2.238, "structure_is_from": "the Materials Project"}], "energy_above_that_mixture_meV_per_atom": 39}, "notes_on_the_results": {"notes": ["The crystal's relaxation began in space group C2/m with 8 atoms in the primitive cell, and ended within 0.03 Å of the higher symmetry of space group Immm.", "No other structure of this formula was found to lie lower.", "The magnetic order is undecided, since the lowest states are too close to rank with confidence.", "The band gap is indirect, from Γ to the zone-boundary point k = (0.5, 0.5, 0). Both edges of the gap belong to the minority spin. The least direct gap within one spin lies at a point near k = (0.28, 0, 0). Here k is in the reciprocal axes of the conventional cell."]}, "run_times": {"relaxation_and_ground_state": ["The learned potential PET-MAD, first guess at the structure, which DFT may not use (8 atoms): 12 s on 4 vCPUs (Intel Xeon).", "r²SCAN single point, 21 runs: from 6 s (8 atoms, 72 k-points, light settings) to 20 s (16 atoms, 36 k-points, spin-polarised, light settings) on 4 vCPUs (Intel Xeon), summing to 4.1 min.", "r²SCAN single point, 11 runs (spin-polarised): from 5 s to 12 s (both of those: 16 atoms, 36 k-points, light settings) on 16 vCPUs (Intel Xeon), summing to 93 s.", "r²SCAN relaxation, 8 runs (spin-polarised): from 6 s (8 atoms, 60 k-points, 5 steps) to 23 s (16 atoms, 120 k-points, 2 steps) on 16 vCPUs, summing to 1.9 min.", "r²SCAN single point, 2 runs (8 atoms, 72 k-points, spin-polarised, light settings): 15 to 21 s each on 4 vCPUs (Intel Xeon).", "r²SCAN single point with band energies, 2 runs (8 atoms, 240 k-points, spin-polarised): 15 s (bands at 75 k-points) and 22 s (bands at 219 k-points) on 16 vCPUs (Intel Xeon).", "Together these used 85 vCPU-minutes."]}}